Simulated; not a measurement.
{"formula": "Ba4SrIr", "space_group": "C2/c", "property": "Mössbauer parameters", "of": {"nucleus": "193Ir"}, "method": {"name": "r²SCAN", "program": "dft", "known_error": "These runs use the DFT code's usual PAW data, as the ground state did."}, "notes": ["The hyperfine field rests on the calculated magnetic order, leaves out its orbital and dipolar parts, which can be as large, and isn't given as a value. It has hardly been tested at this nucleus, and may be several times off.", "Spin–orbit coupling is left out, which can move the gradients at and beside Ir. In our tests it moved some heavy elements' by next to nothing, and Bi's in Bi₂Se₃ by over half.", "The remaining notes are on the crystal's structure and ground state.", "r²SCAN can give a metal moments that are too large, or that the real one lacks, and can choose the wrong order."], "values": {"sites": {"Ir": {"isomer_shift_mm_per_s": 3.06, "quadrupole_splitting_mm_per_s": 1.24, "Vzz_1e21_V_per_m2": 7.55, "asymmetry": 0.64, "Vzz_axis": "at 12° to its shortest bond (to Ba)", "contact_hyperfine_field_T": null}}}, "structure": {"cell": {"a": 20.118, "b": 7.787, "c": 8.498, "beta": 106.56}, "sites": [["Ba", "8f", 0.108, 0.1038, 0.9506], ["Ba", "8f", 0.2016, 0.4306, 0.6612], ["Sr", "4e", 0, 0.4031, 0.25], ["Ir", "4c", 0.25, 0.25, 0]], "relaxed_in": "r²SCAN", "starting_structure": "a calculated one from the Alexandria database"}, "ground_state": {"method": "r²SCAN", "program": "dft", "energy_above_hull_meV_per_atom": null, "magnetic_order": "ferromagnetic", "kind_of_order_is_decided_in_this_method": false}, "notes_on_the_results": {"notes": ["The parameters are for atoms at rest. Velocities are for the γ ray of 73 keV. The splitting has the sign of eQVzz, for the ground level's tabulated quadrupole moment Q of +751 mb (Stone, IAEA, INDC(NDS)-0833, 2021).", "At Ir the calculation gives a contact hyperfine field of +6.8 T, counted as positive along the crystal's net spin moment.", "By Löwdin's projections in the DFT code, Ir's d orbitals hold 8.33 electrons, and dxy + dx²−y² − (dxz + dyz)/2 − dz² is +0.03, with z along the axis of Vzz. These counts move charge from anions to cations, so they compare only between sites with like neighbours, and to about 0.03 electron. A positive imbalance makes Vzz more positive, but uneven p orbitals, which aren't counted, often outweigh it.", "The isomer shift is against Ir metal, from the density at the nucleus by a straight line that is fitted to the measured shifts of 7 sites. So few sites make the known error itself unsure, and five of them are complex ions, which we calculated in salts of our own choice.", "The remaining notes are on the crystal's structure and ground state.", "We don't give the energy above the hull, which is in doubt."]}, "run_times": {"this_property": ["r²SCAN single point with electric field gradients (12 atoms, 360 k-points, spin-polarised): 6.9 min on 16 vCPUs (Intel Xeon).", "r²SCAN single point with electric field gradients on a coarser k-mesh as a check (12 atoms, 162 k-points, spin-polarised): 5.6 min on 16 vCPUs (Intel Xeon).", "r²SCAN single point, 2 runs (12 atoms, 162 k-points, spin-polarised): 6.0 to 14 min each on 16 vCPUs (AMD EPYC).", "Together these used 8.6 vCPU-hours."]}}